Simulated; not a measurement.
{"formula": "YAgS2", "space_group": "Pnma", "property": "relaxed structure and formation energy", "method": {"name": "r²SCAN", "program": "dft", "known_error": "On compounds other than oxides and halides in our tests, it missed measured formation enthalpies by 0.06 eV per atom and volumes by 1.6% on average. Its competing phases and elements may have used any of our builds. Put on one zero, their energies agreed within 0.13 meV per atom in nine of ten, but about one magnetic run in fifty ended in another state."}, "notes": ["A learned potential took the relaxation's first steps, and DFT finished it. No distortion of lower symmetry was looked for, except any that an order of spins or orbitals brings, so the crystal may be unstable against one.", "The hull is built from a list of measured and predicted phases of these elements, in the same method. Most of those were relaxed by a learned potential and then loosely by DFT, which in a few left the potential's cell as it was.", "In our tests the cohesive energies of 22 transition metals missed by 0.4 eV per atom on average, and a compound carries its elements' errors in proportion.", "A label such as S1 counts that element's sites, in the structure's order.", "The formation energy is relative to fcc Ag, hcp Y (ferromagnetic in r²SCAN, unlike the real metal; the moments lower that metal by about 40 meV per Y atom) and orthorhombic S₈.", "r²SCAN puts Cu's and Ag's filled d levels too high, so such a compound's gap is typically 0.6 to 1.1 eV too narrow, and can close."], "structure": {"cell": {"a": 13.459, "b": 4.059, "c": 6.684}, "sites": [["Ag", "4c", 0.0718, 0.25, 0.0792], ["Y", "4c", 0.363, 0.25, 0.0108], ["S", "4c", 0.0369, 0.25, 0.713], ["S", "4c", 0.2205, 0.25, 0.301]], "relaxed_in": "r²SCAN", "before_relaxation": {"source": "a guess, made by putting other elements into another crystal's structure, and relaxing or resizing it with learned potentials", "space_group": "Pnma", "cell": {"a": 13.493, "b": 4.067, "c": 6.687}, "sites": [["Ag", "4c", 0.0932, 0.25, 0.067], ["Y", "4c", 0.3654, 0.25, 0.0286], ["S", "4c", 0.0309, 0.25, 0.7186], ["S", "4c", 0.2247, 0.25, 0.3249]]}}, "values": {"formation_energy_eV_per_atom": -1.566, "energy_above_hull_meV_per_atom": 0, "cohesive_energy_eV_per_atom": 4.79, "band_gap_eV": 2.57, "gap_is_direct": true, "least_direct_gap_eV": 2.57, "density_g_per_cm3": 4.75, "volume_Å3_per_atom": 22.82, "magnetic_order": "none", "dimensions_of_bonding": 3, "is_polar": false, "nearest_neighbours_Å": {"Ag–S": 2.49, "Y–S": 2.71}, "neighbours": {"Ag": "4 S (2 at 2.49 and 2 at 2.86 Å, the nearest two 137° apart) and 2 Ag at 3.00 Å [AgS₄, with angles of 90, 97, 112 and 137°]", "Y": "6 S at 2.71 to 2.79 Å [YS₆ octahedron, angles 82 to 97°]", "S1": "3 Ag (1 at 2.49 and 2 at 2.86 Å) and 3 Y (1 at 2.78 and 2 at 2.79 Å)", "S2": "1 Ag at 2.49 Å and 3 Y (2 at 2.71 and 1 at 2.73 Å)"}, "shortest_distances_of_other_pairs_Å": {"Ag–Y": 3.63}, "lowest_mixture_of_other_formulas": [{"formula": "Y2S3", "space_group": "Ia-3", "share_of_atoms": 0.625, "formation_energy_eV_per_atom": -2.408, "structure_is_by_analogy": true}, {"formula": "Ag2S", "space_group": "Cmcm", "share_of_atoms": 0.375, "formation_energy_eV_per_atom": -0.125, "structure_is_from": "the Materials Project"}], "energy_above_that_mixture_meV_per_atom": -14}, "notes_on_the_results": {"notes": ["Through its 4 S, Ag shares edges with 2 Ag and 3 Y, and corners with 2 Ag (Ag–S–Ag 90°) and 6 Y. Through its 6 S, Y shares edges with 3 Ag and 4 Y, and corners with 6 Ag and 4 Y (Y–S–Y 131°).", "The Y₂S₃ in the mixture lies 9 meV per atom below a measured form, which is in space group P2_1/m (COD 4030479).", "Another structure of this formula, one built by analogy with a form of YAgTe₂, in space group P-42_1m, lies 3 meV per atom above the crystal, which counts as a tie, and its volume is about 4% smaller.", "No moments survive from a start with parallel spins.", "The band gap is direct, at Γ."]}, "run_times": {"relaxation_and_ground_state": ["The learned potential PET-MAD, first guess at the structure, which DFT may not use (16 atoms): 11 s on 4 vCPUs (AMD EPYC).", "r²SCAN single point, 2 runs (16 atoms): 18 s (24 k-points, spin-polarised) and 18 s (96 k-points) on 4 vCPUs (AMD EPYC).", "r²SCAN relaxation (16 atoms, 24 k-points, 7 steps): 27 s on 4 vCPUs (AMD EPYC).", "r²SCAN single point with band energies (16 atoms, 24 k-points, bands at 76 k-points): 14 s on 16 vCPUs (AMD EPYC).", "r²SCAN single point with band energies (16 atoms, 24 k-points, bands at 11 k-points): 13 s on 4 vCPUs (AMD EPYC).", "Together these used 9.5 vCPU-minutes."]}}